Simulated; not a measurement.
{"formula": "Sc4RhZnGa2", "space_group": "R-3m", "property": "orbital make-up of the electronic states", "method": {"name": "r²SCAN, with Löwdin's projections of the states", "program": "our DFT code", "known_error": "In our tests on 61 crystals, our DFT code and VASP agreed within 0.05 eV on a centre and 1 point on a share nine times in ten, but another choice of orbitals often changes a share by 10 to 60% of itself, and typically moves a centre by 0.1 eV, or by 0.3 for an early metal's d and 0.7 for a metal's p."}, "notes": ["Our DFT code projects the states on free atoms' orbitals, made orthogonal by Löwdin's method, and our own script averages over energy, so counts and shares are approximate.", "A shell's centre is the mean energy of the middle 80% of its filled states, over all its element's atoms, and its marks are the means around their 10% and 90% points. Its count includes its share of the bonds, so a formally empty shell has one too.", "In our tests against measurement (in arXiv:1505.05245 and arXiv:2007.11150), r²SCAN put the d states of Zn and Cd 1.6 to 3.2 eV too high.", "Energies are from the Fermi level, and states are counted down to −12 eV, or −17 for Sc 3d, Zn 3d, Ga 4s and Ga 4p. A shell may have gaps between its marks, so its centre is a mean and needn't be a level. Weight in a distant band can pull a mark far out, and the centre too.", "Densities of states are of both spins, and are converged to about 5%, except beside narrow peaks and in dips. Those at the Fermi level are averaged over about 0.1 eV, so beside a steep edge they take in its tail.", "The rest of the states lies in shells that aren't named, such as most elements' outer s, or in no orbital, as between the atoms. Most metals' empty p shells aren't projected on, so their neighbours' counts and shares take in part of that weight.", "The d shell of Sc is wide enough to take in part of the neighbours' states, so its weight in the filled states and at the Fermi level can be too high."], "values": {"filled_shells": {"Sc 3d": {"electrons_per_atom": 1.9, "centre_eV": -2.02, "lower_mark_eV": -5.1, "upper_mark_eV": -0.3}, "Rh 4d": {"electrons_per_atom": 8.4, "centre_eV": -2.79, "lower_mark_eV": -3.4, "upper_mark_eV": -1.6}, "Zn 3d": {"electrons_per_atom": 9.9, "centre_eV": -7.47, "lower_mark_eV": -7.6, "upper_mark_eV": -7.3}, "Ga 4s": {"electrons_per_atom": 1.3, "centre_eV": -6.81, "lower_mark_eV": -8.0, "upper_mark_eV": -3.5}, "Ga 4p": {"electrons_per_atom": 2.8, "centre_eV": -2.45, "lower_mark_eV": -4.8, "upper_mark_eV": -0.8}}, "states_at_the_fermi_level_per_eV_per_atom": 0.49, "mean_states_per_eV_per_atom_in_ranges_from_the_fermi_level": {"−1.5 to 0 eV": 0.52, "−0.3 to 0 eV": 0.48, "0 to 0.3 eV": 0.44, "0 to 1.5 eV": 0.92}, "shares_at_the_fermi_level_percent": {"Sc 3d": 60, "Rh 4d": 14, "Ga 4p": 13, "Ga 4s": 2, "the rest": 11}, "states_at_the_fermi_level_per_eV_per_atom_of_its_element": {"Sc 3d": 0.6, "Rh 4d": 0.56, "Zn 3d": 0.013, "Ga 4s": 0.03, "Ga 4p": 0.26}}, "structure": {"cell": {"a": 4.681, "c": 22.827}, "sites": [["Sc", "6c", 0, 0, 0.1221], ["Sc", "6c", 0, 0, 0.3728], ["Rh", "3a", 0, 0, 0], ["Zn", "3b", 0, 0, 0.5], ["Ga", "6c", 0, 0, 0.2479]], "relaxed_in": "r²SCAN", "starting_structure": "a calculated one from the Alexandria database"}, "ground_state": {"method": "r²SCAN", "program": "our DFT code", "energy_above_hull_meV_per_atom": 28, "magnetic_order": "none"}, "notes_on_the_results": {"notes": ["Within 1.5 eV of the Fermi level the density of states, per eV and atom and averaged over about 0.1 eV, is highest (1.47) at +1.10 eV. Within 1.5 eV of the Fermi level it is lowest (0.43) at +0.20 eV."]}, "run_times": {"this_property": ["Our DFT code, r²SCAN single point with density of states (8 atoms, 9×9×9 k-mesh, 17×17×17 k-mesh for the density of states): 24 s on 16 vCPUs (AMD EPYC)."]}}